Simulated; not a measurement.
{"capacitor": "A film of wurtzite AlN (0001), 8 cation planes thick, at the polar bulk's lattice, between Nb(110) electrodes", "model": "It's a periodic stack at 0 K, which starts as one domain with abrupt, coherent interfaces, though the search may move their outermost anions. One slab of the electrode joins the film's top to the next image's bottom, which shorts the capacitor. The cell's area is 66.6 Å², each plane has 8 of the film's cations, and the electrodes are strained onto it. Unless a change is named, the film starts stoichiometric, in whole bilayers. Polarisation is counted from the flat, layered form's, so it points to the metal-polar face.", "method": "Plane-wave PAW DFT in VASP 6.6.1 at 520 eV, with 3 irreducible k-points, Gaussian smearing of 0.15 eV and no spin. For each face the learned potential PET-MAD proposed structures, from a basin-hopping search of the registry and the outermost atoms' places, at one orientation of the electrode. Where it found several low ones, they were ranked by three DFT steps each, in a film of 6 cation planes whose middle was held as in the bulk. The whole stack's atoms and its third cell vector were then relaxed in r²SCAN+rVV10, with PET-MAD proposing the steps. Every other method is a single point on that structure. A barrier is the distance from the Fermi level to the film's band edge, extrapolated to its outermost cations along the straight line of the electrostatic potential at its middle's atoms, whose slope is the field. In a polar (001) fluorite that line is fitted with a tail from each face, which falls to 31% a plane, so its field is the one that the middle would have without the faces' distortions. r²SCAN+rVV10's edges are those of a crystal that repeats the film's middle, on a Γ-centred mesh and without spin–orbit coupling. Each other method's edges are those, moved by its difference from r²SCAN+rVV10 in the bulk. r²SCAN+rVV10, PBEsol, LDA and RPBE, whose gaps are too small, are each self-consistent in the whole stack, as is TASK, whose gap is wider. The values with HSE06's edges keep r²SCAN+rVV10's potential and Fermi level in the stack. The polarisation is the Berry phase of the crystal that repeats the middle, and the displacement field adds the electrons' response to the film's field, by PBEsol's optical permittivity. A layer's offset is null where it lacks a fifth or more of the bulk's anions. A contact is a pair within 1.2 times the sum of its covalent radii, and isn't a bond where anions lie between two metals.", "known_errors": "These ideal interfaces miss our marks against measured ones, which are rough, oxidised and full of defects. Our 52 barriers with HSE06's edges are a mean of 0.6 eV (28%) off, counting three that we couldn't calculate as wholly wrong, and their changes between electrodes 0.47 eV (94%), with 71% of signs right. In GaN the Fermi level always came out too near the valence band, by up to 1.2 eV. In our own tests, HSE06 in the whole stack differed from its edges alone by a mean of 0.15 eV, and by up to 0.7 (25%). An electrode twice as thick moved two stacks' barriers by up to 0.07 eV (3%), and Quantum ESPRESSO matched VASP's PBEsol barriers to a mean of 0.01 eV (under 1%). The barriers' changes on switching also miss our mark. Eight are a mean of 0.7 eV (130%) from measured ones, which is worse than guessing no change. SrRuO₃'s screening length on BaTiO₃ is 2.1 and 3.4 times two measured ones. An electrode twice as thick moved two stacks' changes by 0.05 eV (14 and 10%). Faces of nearly the same energy can have very different barriers, and the search can miss a lower one. Between HfO₂, Hf₀.₅Zr₀.₅O₂ and ZrO₂ on one electrode, beyond the usual shift between those films, 30% of the barriers differed by over 0.25 eV (14% of their mean), and the worst by 2.5 eV, which can reverse the change on switching. So such a difference may come from the face that was found, and not from the film or electrode.", "numerical_checks": "The relaxation took 13 DFT points, and left a largest force of 0.021 eV/Å. A single point with spin ended with no moment over 0.05 µB. A finer k-mesh moves PBEsol's barriers by up to 0.020 eV (0.5% of its gap), and the voltage across the film from 0.462 to 0.470 V (by 2%).", "the_film's_bulk": {"lattice": "stress-free", "atoms_in_its_cell": 4, "that_cell's_r²SCAN+rVV10_edges_A": [3.101, 3.101, 4.968], "angles_deg": [90.0, 90.0, 120.0], "gaps_eV": {"r²SCAN+rVV10": 4.93, "PBEsol": 4.22, "LDA": 4.32, "RPBE": 4.34, "TASK": 6.01, "HSE06": 5.67}, "the_polar_phase's_r²SCAN+rVV10_polarisation_across_the_film_uC_per_cm2": 135.2, "its_PBEsol_optical_permittivity": 4.7}, "the_electrodes": {"crystal": "bcc Nb", "face": "Nb(110)", "r²SCAN+rVV10_bulk_a_b_c_A": [3.295, 3.295, 3.295], "principal_strains_to_fit_the_film_percent": [0.1, -3.7], "atomic_planes": 5, "atoms_in_its_first_plane": {"Nb": 9}}, "on_switching": {"about": "The downward state is the upward one inverted. Each polarity has its own lowest interfaces, so these include any change in their bonding or registry, which a real electrode may not follow. The effective screening length is ε₀ times the barrier's change over the displacement field's, and is negative where that bonding outweighs the imperfect screening.", "either_electrode": {"electron_barrier_with_the_polarisation_pointing_away_less_towards_it_eV": {"r²SCAN+rVV10": -0.56, "PBEsol": -0.46, "LDA": -0.44, "RPBE": -0.49, "TASK": -0.63, "the_methods_agree_in_sign": "yes", "PBEsol_on_a_finer_k-mesh": -0.47}, "r²SCAN+rVV10_effective_screening_length_A": -0.018}}, "polarised_upwards": {"outcome": "It stays polar, with 101% of the bulk's polarisation across its middle.", "between_the_outermost_cation_planes_A": 17.44, "barriers_at_the_bottom_and_top_eV": {"HSE06's edges on r²SCAN+rVV10's line-up": {"for_electrons": [2.28, 2.84], "for_holes": [3.41, 2.85]}, "r²SCAN+rVV10": {"for_electrons": [2.18, 2.74], "for_holes": [2.76, 2.2]}, "PBEsol": {"for_electrons": [1.8, 2.26], "for_holes": [2.44, 1.98]}, "LDA": {"for_electrons": [1.9, 2.34], "for_holes": [2.44, 2.0]}, "RPBE": {"for_electrons": [1.87, 2.35], "for_holes": [2.49, 2.0]}, "TASK": {"for_electrons": [2.88, 3.51], "for_holes": [3.15, 2.51]}, "PBEsol_on_a_finer_k-mesh": {"for_electrons": [1.78, 2.25], "for_holes": [2.46, 1.99]}}, "upward_field_in_the_film_MV_per_cm": {"r²SCAN+rVV10": 3.2, "PBEsol": 2.6, "LDA": 2.5, "RPBE": 2.8, "TASK": 3.6}, "r²SCAN+rVV10_in_the_middle": {"upward_polarisation_of_its_structure_at_no_field_uC_per_cm2": 136.6, "upward_displacement_field_uC_per_cm2": 138.0, "strain_across_the_film_percent": 0.0}, "r²SCAN+rVV10_cation_planes_from_the_bottom": {"height_A": [0.0, 2.49, 4.97, 7.46, 9.94, 12.43, 14.91, 17.44], "cations'_offset_above_their_layer's_anions_A": [0.6, 0.59, 0.6, 0.6, 0.59, 0.59, 0.6, 0.63], "that_offset_in_the_bulk_A": [0.59, 0.59, 0.59, 0.59, 0.59, 0.59, 0.59, 0.59], "states_at_the_Fermi_level_per_eV_and_cation": [0.012, 0.00079, 9e-05, 1.6e-05, 6.5e-05, 0.00049, 0.0041, 0.023], "cations'_mean_Bader_charge_e": [2.39, 2.4, 2.4, 2.4, 2.4, 2.4, 2.4, 1.83]}, "r²SCAN+rVV10_interfaces": {"bottom": {"outermost_cations_to_the_electrode's_first_plane_A": 2.65, "that_plane's_buckling_A": 0.31, "outermost_non-metals'_heights_beyond_those_cations_A": {"N": [0.5, 0.5, 0.54, 0.58, 0.63, 0.64, 0.67, 0.72]}, "contacts_from_the_film_to_the_electrode": [{"pair": "N–Nb", "per_nm2": 16.5, "shortest_and_mean_A": [2.11, 2.31]}, {"pair": "Al–Nb", "per_nm2": 34.5, "shortest_and_mean_A": [2.84, 3.16]}], "Bader_charge_of_the_electrode's_nearer_half_e_per_nm2": 5.3, "outermost_non-metals'_mean_Bader_charges_e": {"N": -2.25}, "search": "Of 192 structures relaxed on PET-MAD, no other was distinct and low enough to try in DFT."}, "top": {"outermost_cations_to_the_electrode's_first_plane_A": 2.53, "that_plane's_buckling_A": 0.28, "outermost_non-metals'_heights_beyond_those_cations_A": {"N": [-0.65, -0.64, -0.64, -0.64, -0.62, -0.62, -0.62, -0.61]}, "contacts_from_the_film_to_the_electrode": [{"pair": "Al–Nb", "per_nm2": 34.5, "shortest_and_mean_A": [2.9, 3.06]}], "Bader_charge_of_the_electrode's_nearer_half_e_per_nm2": -0.01, "outermost_non-metals'_mean_Bader_charges_e": {"N": -2.41}, "search": "PET-MAD relaxed 192 structures, and DFT tried 3. In J/m² over the chosen one they had 0.00, 0.24, 0.30 in r²SCAN+rVV10, roughly, and 0.00, 0.23, 0.25 on PET-MAD."}}, "r²SCAN+rVV10_structure": {"formula": "N64Al64Nb45", "cell_A": [[0.0, 5.371, 0.0], [-12.403, 0.0, 0.0], [-0.77, 1.406, 32.189]], "only_these_atoms_are_printed": "those from 0.7 Å inside the outermost cations' planes to 3.7 Å outside", "atoms_x_y_z_A": "Nb -3.97 1.50 -2.82; Nb -2.61 3.85 -2.81; Nb -9.55 2.79 -2.69; Nb -1.31 0.92 -2.63; Nb -10.99 0.49 -2.63; Nb -12.37 3.39 -2.60; Nb -8.09 5.09 -2.59; Nb -5.33 4.51 -2.58; Nb -6.69 2.08 -2.51; N -4.81 0.81 -0.72; N -6.33 3.50 -0.67; N -3.23 3.51 -0.64; N -7.86 0.83 -0.63; N -9.40 3.52 -0.58; N -1.65 0.82 -0.54; N -10.94 0.80 -0.50; N -0.09 3.49 -0.50; Al -3.22 5.30 -0.06; Al -4.76 2.60 -0.04; Al -1.67 2.62 -0.02; Al -6.33 5.30 0.00; Al -7.88 2.62 0.02; Al -10.95 2.60 0.03; Al -0.10 5.28 0.03; Al -9.41 5.29 0.05; N -7.84 2.63 16.79; N -9.40 5.27 16.80; N -6.29 5.33 16.80; N -4.74 2.64 16.80; N -10.96 2.56 16.82; N -3.20 5.30 16.82; N -0.11 5.24 16.82; N -1.66 2.59 16.82; Al -7.84 0.83 17.42; Al -6.28 3.55 17.42; Al -9.40 3.46 17.43; Al -4.74 0.86 17.43; Al -3.19 3.52 17.44; Al -10.95 0.75 17.45; Al -1.65 0.80 17.46; Al -0.10 3.45 17.47; Nb -3.32 5.31 19.84; Nb -4.77 2.77 19.85; Nb -6.22 0.33 19.90; Nb -1.90 2.50 19.90; Nb -0.52 4.97 19.97; Nb -7.60 3.38 20.00; Nb -11.58 1.95 20.05; Nb -8.95 1.12 20.10; Nb -10.27 4.24 20.11"}}, "run_times": ["r²SCAN+rVV10 relaxation of the film's bulk crystal in VASP (4 atoms): 126 s on 32 vCPUs (AMD EPYC).", "r²SCAN+rVV10, PBEsol, LDA, RPBE, TASK band edges of the film's bulk crystal in VASP (4 atoms): 22 s on 32 vCPUs (AMD EPYC).", "HSE06 band edges of the film's bulk crystal in VASP (4 atoms): 49 s on 32 vCPUs (AMD EPYC).", "r²SCAN+rVV10 Berry phases and PBEsol optical permittivity of the film's bulk crystal in VASP (4 atoms): 206 s on 32 vCPUs (Intel Xeon).", "r²SCAN+rVV10 relaxation of an electrode's bulk crystal in VASP (2 atoms): 360 s on 16 vCPUs (AMD EPYC).", "search for an interface's structure with the learned potential PET-MAD, 2 runs (109 atoms): 326 to 447 s each on 32 vCPUs (Intel Xeon).", "first relaxation of a capacitor with the learned potential PET-MAD, 4 runs (141 to 173 atoms): 16 to 23 s each on 8 vCPUs (Intel Xeon).", "r²SCAN+rVV10 relaxation of a capacitor in VASP, with steps from PET-MAD, 5 runs (141 to 173 atoms): 1,910 to 5,994 s each on 32 vCPUs (AMD EPYC, Intel Xeon).", "r²SCAN+rVV10 single point of a capacitor in VASP, with Bader charges by critic2 (173 atoms): 1,513 s on 32 vCPUs (AMD EPYC).", "PBEsol, LDA, RPBE single points of a capacitor in VASP (173 atoms): 2,245 s on 32 vCPUs (AMD EPYC).", "PBEsol single point of a capacitor in VASP (173 atoms): 1,197 s on 32 vCPUs (AMD EPYC).", "r²SCAN+rVV10 single point of a capacitor with spin in VASP (173 atoms): 2,604 s on 32 vCPUs (Intel Xeon).", "TASK single point of a capacitor in VASP (173 atoms): 1,739 s on 32 vCPUs (AMD EPYC).", "r²SCAN+rVV10 band edges and Berry phase of a crystal that repeats the film's middle in VASP (4 atoms): 32 s on 32 vCPUs (AMD EPYC)."]}